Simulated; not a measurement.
{"formula": "Sn2TeSe", "space_group": "R3m", "property": "Mössbauer parameters", "of": {"nucleus": "119Sn"}, "method": {"name": "r²SCAN+rVV10", "program": "dft", "known_error": "In our tests its isomer shifts missed 27 measured ones by 0.12 mm/s on average, and its splittings were typically a quarter off, and too large for tin(II)."}, "notes": ["The parameters are for atoms at rest. Velocities are for the γ ray of 23.87 keV. The splitting has the sign of eQVzz, for the excited level's tabulated quadrupole moment Q of −132 mb (Stone, IAEA, INDC(NDS)-0833, 2021). A site's number counts its element's sites in the structure's order.", "The isomer shift is against CaSnO₃ or SnO₂, from the density at the nucleus by a straight line that is fitted to the measured shifts of 27 sites. How well it ranks similar crystals hasn't been tested.", "Spin–orbit coupling is left out, which can move the gradients at and beside Sn and Te. In our tests it moved some heavy elements' by next to nothing, and Bi's in Bi₂Se₃ by over half."], "caution": "The crystal's structure or ground state is in some doubt; see the notes after the results.", "structure": {"cell": {"a": 4.202, "c": 24.507}, "sites": [["Sn", "3a", 0, 0, 0], ["Sn", "3a", 0, 0, 0.1809], ["Te", "3a", 0, 0, 0.4027], ["Se", "3a", 0, 0, 0.5747]], "relaxed_in": "r²SCAN+rVV10", "starting_structure": "a calculated one from the Alexandria database"}, "values": {"sites": {"Sn1": {"isomer_shift_mm_per_s": 3.39, "quadrupole_splitting_mm_per_s": 0.42, "Vzz_1e21_V_per_m2": -5.05, "asymmetry": 0, "Vzz_axis": "along c"}, "Sn2": {"isomer_shift_mm_per_s": 3.48, "quadrupole_splitting_mm_per_s": 0.44, "Vzz_1e21_V_per_m2": -5.35, "asymmetry": 0, "Vzz_axis": "along c"}}, "mean_isomer_shift_mm_per_s": 3.43}, "ground_state": {"method": "r²SCAN+rVV10", "program": "dft", "energy_above_hull_meV_per_atom": 86, "magnetic_order": "none"}, "notes_on_the_results": {"notes": ["By Löwdin's projections, Sn1's valence shell holds 1.86 s and 1.97 p electrons, of which the p orbital along the axis of Vzz holds 0.71 electrons, and the two across it 0.63 each on average; Sn2's valence shell holds 1.88 s and 1.84 p electrons, of which the p orbital along the axis of Vzz holds 0.68 electrons, and the two across it 0.58 each on average. These counts move charge from anions to cations, so they compare only between sites with like neighbours, and to about 0.03 electron. In our tests an imbalance of under 0.2 electron followed the gradient poorly. In a few test crystals an s electron was worth about +3.6 mm/s of shift, and a p electron −0.4.", "The remaining notes are on the crystal's structure and ground state.", "Another structure of this formula, one from Alexandria in space group R-3m, lies 54 meV per atom below the crystal.", "The ground state's bands, in r²SCAN+rVV10, touch or overlap only slightly, and that functional can close a real gap."]}, "run_times": {"this_property": ["r²SCAN+rVV10 single point with electric field gradients, 2 runs (4 atoms): 12 s (3,200 k-points) and 28 s (10,584 k-points) on 16 vCPUs (AMD EPYC).", "r²SCAN+rVV10 single point (4 atoms, 2,048 k-points): 47 s on 4 vCPUs (AMD EPYC).", "Together these used 14 vCPU-minutes."]}}